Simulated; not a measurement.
{"formula": "NiSO4·H2O", "space_group": "C2/c", "property": "the elastic constants, and the bulk, shear and Young's moduli", "method": {"name": "small strains, starting from the crystal as relaxed in rev-vdW-DF2", "program": "VASP 6.6.1", "run_in": "rev-vdW-DF2", "as_run": ["VASP strained the relaxed crystal, in rev-vdW-DF2."], "by_quantity": ["bulk modulus: rev-vdW-DF2, Hill's mean"], "in_general": "The cell is strained slightly along each independent direction, its atoms are relaxed, and the elastic constants are read from the stresses, in the ground state's own method and magnetic order. The moduli are Hill's means for a dense polycrystal at 0 K. They say how a perfect crystal gives at first, and nothing of when it yields or breaks. Our DFT code, VASP or ABINIT gives the forces and stresses, and our own scripts fit the constants to them. Outside our DFT code they also relax the atoms, and they correct VASP's stress for its cutoff."}, "notes": ["VASP strained the relaxed crystal, in rev-vdW-DF2."], "values": {"bulk_modulus_in_GPa": 69, "shear_modulus_in_GPa": 33, "Young's_modulus_in_GPa": 86}, "structure": {"cell": {"a": 6.764, "b": 7.673, "c": 7.402, "beta": 117.13}, "sites": [["Ni", "4c", 0.25, 0.25, 0], ["H", "8f", 0.089, 0.0454, 0.7033], ["S", "4e", 0, 0.41, 0.25], ["O", "4e", 0, 0.8779, 0.25], ["O", "8f", 0.0111, 0.3005, 0.0898], ["O", "8f", 0.2038, 0.4757, 0.8402]], "relaxed_in": "rev-vdW-DF2", "starting_structure": "a measured one from the Crystallography Open Database"}, "notes_on_the_results": {"notes": ["Elastic constants in GPa (atoms relaxed under strains of about 1%, x along a and y in the plane of a and b): C₁₁ = 170, C₁₂ = 70.1, C₁₃ = 42.2, C₂₂ = 100, C₂₃ = 37.4, C₃₃ = 99.1, C₄₄ = 37.6, C₅₅ = 42.7, C₆₆ = 23.9, C₁₅ = −28.4, C₂₅ = −8.1, C₃₅ = −8.0, C₄₆ = 5.0.", "A polycrystal, by Hill's mean: bulk modulus 69.5 GPa, shear modulus 33.4 GPa, Young's modulus 86.4 GPa, Poisson's ratio 0.29."]}, "run_times": {"this_calculation": ["The learned potential PET-OMat, finite-difference Hessian to precondition DFT's relaxation, 9 runs (18 atoms): 11 to 19 s each on 4 vCPUs, summing to 1.9 min.", "VASP, rev-vdW-DF2 relaxation in a fixed cell for the elastic constants, 9 runs (18 atoms, 128 k-points, spin-polarised): from 4.7 min (2 steps) to 13 min (5 steps) on 32 vCPUs, summing to 77 min.", "Together these used 41 vCPU-hours."]}}